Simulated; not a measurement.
{"formula": "MgZn2(AsO4)2", "space_group": "P2_1/c", "property": "infrared spectrum", "method": {"name": "r²SCAN, from the harmonic vibrations at Γ and the Born charges", "program": "dft", "known_error": "In our tests of r²SCAN on 200 measured infrared and Raman lines of 41 crystals, half of the frequencies were within 1.6% and nine in ten within 7%, soft ones worst, but no intensity was compared with a measurement."}, "notes": ["By symmetry, the optical modes are 18Ag + 18Bg, seen in Raman spectra alone; and 20Au + 19Bu, seen in infrared spectra alone.", "Only a few kinds of bond are examined in naming a mode's motion, so it may also stretch others.", "The lines are at their harmonic, transverse frequencies. Stability away from Γ wasn't calculated. Intensities are areas, averaged over directions and for a mole of the formula as it's written. A relative one has the largest as 100, and is null where symmetry forbids the line. Brackets give the direction of the field that is absorbed. Only the main shares of the kinetic energy are given.", "The remaining notes are on the crystal's structure and ground state.", "The gap in r²SCAN is typically 20 to 30% too narrow, by our tests."], "values": {"infrared_active_lines": 39, "strongest_line_cm-1": 845, "its_intensity_km_per_mol": 1199, "total_intensity_km_per_mol": 6642, "highest_polar_longitudinal_frequency_cm-1": 932, "lines": [{"frequency_cm-1": 75, "symmetry": "Au (∥ b)", "relative_intensity": 1, "raman_active": false, "kinetic_energy": "O 46%, As 26%, Zn 23%"}, {"frequency_cm-1": 83, "symmetry": "Bg", "relative_intensity": null, "raman_active": true, "kinetic_energy": "Zn 62%, As 22%, O 15%"}, {"frequency_cm-1": 91, "symmetry": "Ag", "relative_intensity": null, "raman_active": true, "kinetic_energy": "Zn 65%, As 19%, O 16%"}, {"frequency_cm-1": 94, "symmetry": "Ag", "relative_intensity": null, "raman_active": true, "kinetic_energy": "Zn 43%, As 30%, O 27%"}, {"frequency_cm-1": 95, "symmetry": "Au (∥ b)", "relative_intensity": 2, "raman_active": false, "kinetic_energy": "Zn 50%, As 28%, O 17%"}, {"frequency_cm-1": 99, "symmetry": "Bg", "relative_intensity": null, "raman_active": true, "kinetic_energy": "Zn 36%, As 33%, O 30%"}, {"frequency_cm-1": 105, "symmetry": "Bu (⊥ b)", "relative_intensity": 2, "raman_active": false, "kinetic_energy": "Zn 42%, O 32%, As 17%"}, {"frequency_cm-1": 113, "symmetry": "Bu (⊥ b)", "relative_intensity": 1, "raman_active": false, "kinetic_energy": "O 57%, Zn 29%"}, {"frequency_cm-1": 123, "symmetry": "Ag", "relative_intensity": null, "raman_active": true, "kinetic_energy": "As 37%, Zn 33%, O 29%", "motion": "shifts AsO₄ groups"}, {"frequency_cm-1": 131, "symmetry": "Ag", "relative_intensity": null, "raman_active": true, "kinetic_energy": "As 40%, O 40%, Zn 20%", "motion": "shifts AsO₄ groups"}, {"frequency_cm-1": 134, "symmetry": "Au (∥ b)", "relative_intensity": 2, "raman_active": false, "kinetic_energy": "Zn 55%, O 31%"}, {"frequency_cm-1": 139, "symmetry": "Bg", "relative_intensity": null, "raman_active": true, "kinetic_energy": "O 73%, As 24%", "motion": "turns AsO₄ groups"}, {"frequency_cm-1": 145, "symmetry": "Bu (⊥ b)", "relative_intensity": 1, "raman_active": false, "kinetic_energy": "O 60%, As 22%"}, {"frequency_cm-1": 162, "symmetry": "Ag", "relative_intensity": null, "raman_active": true, "kinetic_energy": "O 88%", "motion": "turns AsO₄ groups"}, {"frequency_cm-1": 162, "symmetry": "Bg", "relative_intensity": null, "raman_active": true, "kinetic_energy": "Zn 43%, O 30%, As 27%"}, {"frequency_cm-1": 169, "symmetry": "Au (∥ b)", "relative_intensity": 4, "raman_active": false, "kinetic_energy": "O 67%, Zn 16%, As 15%", "motion": "turns AsO₄ groups"}, {"frequency_cm-1": 183, "symmetry": "Au (∥ b)", "relative_intensity": 2, "raman_active": false, "kinetic_energy": "Zn 40%, O 31%, As 25%"}, {"frequency_cm-1": 185, "symmetry": "Bu (⊥ b)", "relative_intensity": 6, "raman_active": false, "kinetic_energy": "Zn 46%, O 37%"}, {"frequency_cm-1": 188, "symmetry": "Bg", "relative_intensity": null, "raman_active": true, "kinetic_energy": "O 63%, As 28%"}, {"frequency_cm-1": 195, "symmetry": "Bg", "relative_intensity": null, "raman_active": true, "kinetic_energy": "Zn 66%, O 24%"}, {"frequency_cm-1": 202, "symmetry": "Ag", "relative_intensity": null, "raman_active": true, "kinetic_energy": "O 63%, Zn 34%"}, {"frequency_cm-1": 209, "symmetry": "Au (∥ b)", "relative_intensity": 0, "raman_active": false, "kinetic_energy": "O 43%, Mg 35%, Zn 18%"}, {"frequency_cm-1": 220, "symmetry": "Au (∥ b)", "relative_intensity": 9, "raman_active": false, "kinetic_energy": "O 42%, Mg 26%, As 24%"}, {"frequency_cm-1": 224, "symmetry": "Bu (⊥ b)", "relative_intensity": 7, "raman_active": false, "kinetic_energy": "Mg 45%, O 21%, Zn 20%"}, {"frequency_cm-1": 232, "symmetry": "Ag", "relative_intensity": null, "raman_active": true, "kinetic_energy": "O 51%, Zn 28%, As 21%"}, {"frequency_cm-1": 236, "symmetry": "Bu (⊥ b)", "relative_intensity": 16, "raman_active": false, "kinetic_energy": "O 39%, Zn 34%"}, {"frequency_cm-1": 246, "symmetry": "Bu (⊥ b)", "relative_intensity": 10, "raman_active": false, "kinetic_energy": "O 65%, Zn 18%"}, {"frequency_cm-1": 251, "symmetry": "Au (∥ b)", "relative_intensity": 5, "raman_active": false, "kinetic_energy": "O 57%, Mg 36%"}, {"frequency_cm-1": 259, "symmetry": "Ag", "relative_intensity": null, "raman_active": true, "kinetic_energy": "O 63%, As 20%, Zn 17%"}, {"frequency_cm-1": 266, "symmetry": "Bg", "relative_intensity": null, "raman_active": true, "kinetic_energy": "O 75%, Zn 22%"}, {"frequency_cm-1": 278, "symmetry": "Au (∥ b)", "relative_intensity": 0, "raman_active": false, "kinetic_energy": "Mg 50%, O 39%"}, {"frequency_cm-1": 279, "symmetry": "Bu (⊥ b)", "relative_intensity": 4, "raman_active": false, "kinetic_energy": "O 50%, Mg 35%"}, {"frequency_cm-1": 288, "symmetry": "Bg", "relative_intensity": null, "raman_active": true, "kinetic_energy": "O 51%, As 25%, Zn 24%"}, {"frequency_cm-1": 296, "symmetry": "Bg", "relative_intensity": null, "raman_active": true, "kinetic_energy": "O 75%, Zn 17%"}, {"frequency_cm-1": 299, "symmetry": "Bu (⊥ b)", "relative_intensity": 40, "raman_active": false, "kinetic_energy": "Mg 52%, O 39%", "motion": "stretches Mg–O"}, {"frequency_cm-1": 301, "symmetry": "Au (∥ b)", "relative_intensity": 2, "raman_active": false, "kinetic_energy": "O 61%, Mg 20%"}, {"frequency_cm-1": 304, "symmetry": "Ag", "relative_intensity": null, "raman_active": true, "kinetic_energy": "O 72%, Zn 20%"}, {"frequency_cm-1": 341, "symmetry": "Bg", "relative_intensity": null, "raman_active": true, "kinetic_energy": "O 76%, As 22%", "motion": "bends AsO₄ groups"}, {"frequency_cm-1": 346, "symmetry": "Bu (⊥ b)", "relative_intensity": 6, "raman_active": false, "kinetic_energy": "O 59%, Mg 24%", "motion": "bends AsO₄ groups"}, {"frequency_cm-1": 357, "symmetry": "Au (∥ b)", "relative_intensity": 1, "raman_active": false, "kinetic_energy": "Mg 43%, O 36%, As 16%"}, {"frequency_cm-1": 364, "symmetry": "Ag", "relative_intensity": null, "raman_active": true, "kinetic_energy": "O 77%, As 15%", "motion": "bends AsO₄ groups"}, {"frequency_cm-1": 368, "symmetry": "Bu (⊥ b)", "relative_intensity": 9, "raman_active": false, "kinetic_energy": "O 41%, As 36%, Mg 18%", "motion": "bends AsO₄ groups"}, {"frequency_cm-1": 373, "symmetry": "Au (∥ b)", "relative_intensity": 7, "raman_active": false, "kinetic_energy": "O 53%, Mg 22%, As 19%", "motion": "bends AsO₄ groups"}, {"frequency_cm-1": 385, "symmetry": "Ag", "relative_intensity": null, "raman_active": true, "kinetic_energy": "O 57%, As 32%", "motion": "bends AsO₄ groups"}, {"frequency_cm-1": 403, "symmetry": "Bg", "relative_intensity": null, "raman_active": true, "kinetic_energy": "O 75%, As 23%", "motion": "bends AsO₄ groups"}, {"frequency_cm-1": 420, "symmetry": "Bu (⊥ b)", "relative_intensity": 14, "raman_active": false, "kinetic_energy": "Mg 47%, O 43%", "motion": "stretches Mg–O"}, {"frequency_cm-1": 428, "symmetry": "Au (∥ b)", "relative_intensity": 16, "raman_active": false, "kinetic_energy": "O 57%, Mg 30%", "motion": "bends AsO₄ groups"}, {"frequency_cm-1": 441, "symmetry": "Ag", "relative_intensity": null, "raman_active": true, "kinetic_energy": "O 92%", "motion": "bends AsO₄ groups"}, {"frequency_cm-1": 441, "symmetry": "Bg", "relative_intensity": null, "raman_active": true, "kinetic_energy": "O 90%", "motion": "bends AsO₄ groups"}, {"frequency_cm-1": 447, "symmetry": "Bu (⊥ b)", "relative_intensity": 4, "raman_active": false, "kinetic_energy": "O 79%", "motion": "bends AsO₄ groups"}, {"frequency_cm-1": 454, "symmetry": "Au (∥ b)", "relative_intensity": 41, "raman_active": false, "kinetic_energy": "O 78%", "motion": "bends AsO₄ groups"}, {"frequency_cm-1": 468, "symmetry": "Au (∥ b)", "relative_intensity": 0, "raman_active": false, "kinetic_energy": "O 86%", "motion": "bends AsO₄ groups"}, {"frequency_cm-1": 474, "symmetry": "Ag", "relative_intensity": null, "raman_active": true, "kinetic_energy": "O 84%", "motion": "bends AsO₄ groups"}, {"frequency_cm-1": 491, "symmetry": "Bu (⊥ b)", "relative_intensity": 50, "raman_active": false, "kinetic_energy": "O 89%", "motion": "bends AsO₄ groups"}, {"frequency_cm-1": 491, "symmetry": "Bg", "relative_intensity": null, "raman_active": true, "kinetic_energy": "O 87%", "motion": "bends AsO₄ groups"}, {"frequency_cm-1": 496, "symmetry": "Ag", "relative_intensity": null, "raman_active": true, "kinetic_energy": "O 88%", "motion": "bends AsO₄ groups"}, {"frequency_cm-1": 524, "symmetry": "Bg", "relative_intensity": null, "raman_active": true, "kinetic_energy": "O 93%", "motion": "bends AsO₄ groups"}, {"frequency_cm-1": 526, "symmetry": "Bu (⊥ b)", "relative_intensity": 14, "raman_active": false, "kinetic_energy": "O 84%", "motion": "bends AsO₄ groups"}, {"frequency_cm-1": 543, "symmetry": "Au (∥ b)", "relative_intensity": 0, "raman_active": false, "kinetic_energy": "O 83%", "motion": "bends AsO₄ groups"}, {"frequency_cm-1": 771, "symmetry": "Ag", "relative_intensity": null, "raman_active": true, "kinetic_energy": "O 84%, As 16%", "motion": "stretches As–O antisymmetrically"}, {"frequency_cm-1": 773, "symmetry": "Au (∥ b)", "relative_intensity": 63, "raman_active": false, "kinetic_energy": "O 84%, As 16%", "motion": "stretches As–O antisymmetrically"}, {"frequency_cm-1": 784, "symmetry": "Bu (⊥ b)", "relative_intensity": 6, "raman_active": false, "kinetic_energy": "O 84%, As 16%", "motion": "stretches As–O antisymmetrically"}, {"frequency_cm-1": 808, "symmetry": "Au (∥ b)", "relative_intensity": 14, "raman_active": false, "kinetic_energy": "O 85%", "motion": "stretches As–O antisymmetrically"}, {"frequency_cm-1": 811, "symmetry": "Bg", "relative_intensity": null, "raman_active": true, "kinetic_energy": "O 87%", "motion": "stretches As–O"}, {"frequency_cm-1": 820, "symmetry": "Bu (⊥ b)", "relative_intensity": 65, "raman_active": false, "kinetic_energy": "O 84%", "motion": "stretches As–O antisymmetrically"}, {"frequency_cm-1": 834, "symmetry": "Ag", "relative_intensity": null, "raman_active": true, "kinetic_energy": "O 83%, As 17%", "motion": "stretches As–O antisymmetrically"}, {"frequency_cm-1": 845, "symmetry": "Bu (⊥ b)", "relative_intensity": 100, "raman_active": false, "kinetic_energy": "O 84%, As 16%", "motion": "stretches As–O antisymmetrically"}, {"frequency_cm-1": 847, "symmetry": "Bg", "relative_intensity": null, "raman_active": true, "kinetic_energy": "O 82%, As 17%", "motion": "stretches As–O antisymmetrically"}, {"frequency_cm-1": 849, "symmetry": "Au (∥ b)", "relative_intensity": 0, "raman_active": false, "kinetic_energy": "O 83%, As 17%", "motion": "stretches As–O antisymmetrically"}, {"frequency_cm-1": 873, "symmetry": "Ag", "relative_intensity": null, "raman_active": true, "kinetic_energy": "O 97%", "motion": "stretches As–O"}, {"frequency_cm-1": 877, "symmetry": "Bu (⊥ b)", "relative_intensity": 24, "raman_active": false, "kinetic_energy": "O 93%", "motion": "stretches As–O"}, {"frequency_cm-1": 877, "symmetry": "Ag", "relative_intensity": null, "raman_active": true, "kinetic_energy": "O 86%", "motion": "stretches As–O antisymmetrically"}, {"frequency_cm-1": 888, "symmetry": "Au (∥ b)", "relative_intensity": 4, "raman_active": false, "kinetic_energy": "O 91%", "motion": "stretches As–O"}, {"frequency_cm-1": 889, "symmetry": "Bg", "relative_intensity": null, "raman_active": true, "kinetic_energy": "O 91%", "motion": "stretches As–O"}, {"frequency_cm-1": 906, "symmetry": "Bg", "relative_intensity": null, "raman_active": true, "kinetic_energy": "O 84%, As 16%", "motion": "stretches As–O antisymmetrically"}]}, "structure": {"cell": {"a": 5.296, "b": 8.401, "c": 8.871, "beta": 119.76}, "sites": [["Mg", "2a", 0, 0, 0], ["Zn", "4e", 0.0175, 0.1388, 0.6127], ["As", "4e", 0.3536, 0.6939, 0.3062], ["O", "4e", 0.1762, 0.6278, 0.7436], ["O", "4e", 0.2132, 0.5668, 0.1357], ["O", "4e", 0.2753, 0.6365, 0.4595], ["O", "4e", 0.2847, 0.1982, 0.1155]], "relaxed_in": "r²SCAN", "starting_structure": "a calculated one from the Materials Project"}, "ground_state": {"method": "r²SCAN", "program": "dft", "energy_above_hull_meV_per_atom": 0, "magnetic_order": "none"}, "notes_on_the_results": {"notes": ["The Born charges, as means over directions and each element's atoms, are 2.29 for Mg, 2.19 for Zn, 3.40 for As and −1.69 for O. A line's dipole needn't follow from the mean Born charges, since their principal values run from −2.68 to −1.03 for O."]}, "run_times": {"this_property": ["r²SCAN DFPT Γ-point phonons, permittivity and Born charges with their ground state (26 atoms, 36 k-points, further k-points of its own for the field's response): 1.9 min on 16 vCPUs (Intel Xeon)."]}}